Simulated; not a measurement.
{"formula": "CH7NO", "space_group": "Pbca", "property": "refractive index and optical absorption", "method": {"name": "r²SCAN+rVV10 by independent particles, moved to HSE06's gap, without excitons, local fields, phonons or spin–orbit coupling", "program": "dft", "known_error": "In our tests on three crystals of molecules or rare-gas atoms the refractive index was 6 to 9% too high, partly because their relaxed cells are denser than the measured ones."}, "notes": ["The onsets rest on HSE06's gap, which is too narrow in such crystals, and leave out excitons, which lower a real edge and so take back much of that error, or reverse it. In our two tests, that gap lay 0.3 and 0.4 eV above the measured edge of absorption.", "The remaining notes are on the crystal's structure and ground state.", "In a crystal of molecules, the gap in r²SCAN+rVV10 was typically 35 to 45% narrower than by G₀W₀ in our tests."], "structure": {"cell": {"a": 7.348, "b": 10.694, "c": 7.517}, "sites": [["C", "8c", 0.2164, 0.2342, 0.0491], ["H", "8c", 0.0518, 0.0519, 0.3224], ["H", "8c", 0.061, 0.5598, 0.6743], ["H", "8c", 0.078, 0.1997, 0.0262], ["H", "8c", 0.1065, 0.5405, 0.3311], ["H", "8c", 0.1506, 0.0902, 0.6037], ["H", "8c", 0.1918, 0.6838, 0.9601], ["H", "8c", 0.2454, 0.7122, 0.1864], ["O", "8c", 0.2306, 0.1357, 0.5139], ["N", "8c", 0.0261, 0.0101, 0.7471]], "relaxed_in": "r²SCAN+rVV10", "starting_structure": "a measured one, of the deuterated compound, from the Crystallography Open Database"}, "values": {"refractive_index_at_long_wavelengths": 1.49, "electronic_permittivity": 2.22, "refractive_index_at_589_nm": 1.5, "refractive_index_at_589_nm_by_polarisation": {"along a": 1.49, "along b": 1.51, "along c": 1.5}, "birefringence_at_long_wavelengths": 0.019, "birefringence_at_589_nm": 0.019, "abbe_number": 77, "onset_of_direct_absorption_at_1_per_μm_eV": 7.06, "onset_above_band_gap_eV": 0.15, "onset_of_direct_absorption_at_10_per_μm_eV": 8.51, "direct_absorption_at_589_nm_per_μm": 0, "efficiency_of_an_ideal_solar_cell_0.5_μm_thick_by_direct_absorption_percent": 0.0}, "ground_state": {"method": "r²SCAN+rVV10", "program": "dft", "energy_above_hull_meV_per_atom": 82, "magnetic_order": "none"}, "notes_on_the_results": {"notes": ["Every transition is moved up by 1.29 eV, which makes the least direct gap 6.90 eV, as in HSE06. That is also its band gap.", "The transition across r²SCAN+rVV10's least direct gap, at Γ, is weak: its Kane energy 2|p|²/m is 0.04 eV, as a mean over polarisations (0.00 along a, 0.13 along b and 0.00 along c). The first transition at that point whose mean Kane energy is 1 eV or more lies 0.17 eV higher.", "Some polarisation reaches 1 per μm at 7.04 eV, and at 7.34 eV all of them do, a spread of 0.31 eV. By axis, it is first reached at 7.04 eV along a, 7.34 eV along b and 7.21 eV along c.", "The remaining notes are on the crystal's structure and ground state.", "Its volume ends 8% smaller than in the measured structure from which it began. The calculation leaves out thermal and zero-point expansion."]}, "run_times": {"this_property": ["HSE06 single point with band energies (80 atoms, 8 k-points, bands at 4 k-points): 73 s on 16 vCPUs (Intel Xeon).", "r²SCAN+rVV10 single point with independent-particle optics (80 atoms, 36 k-points, 18-point k-mesh for the optics, 261 bands, k·p interpolation between the k-points): 49 s on 16 vCPUs (Intel Xeon).", "r²SCAN+rVV10 single point with independent-particle optics (80 atoms, 36 k-points, 1 k-point for the optics, 124 empty bands): 30 s on 16 vCPUs (Intel Xeon).", "Together these used 41 vCPU-minutes."]}}